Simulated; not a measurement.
{"title": "Electromigration: the electrons' wind on Si as it jumps into a vacancy of RhSi", "method": "Plane-wave PAW DFT, at 570 eV with a Fermi–Dirac smearing of 0.1 eV and no spin–orbit coupling, in a cell of 128 sites at the cold lattice. r²SCAN relaxed this named jump's ends, from shaken starts, and its path, by a nudged elastic band of five images that also tried three routes to the side, and searched its start and top for lower electronic states. Other routes through the crystal weren't searched here. On a spline through that band, and with no further relaxation, 11 images (half of them by symmetry) gave self-consistent Hamiltonians on 4×4×4 k-points, which the program projected on s, p and d orbitals on 2×2×2. The highest energy is that of a parabola through the top three. The wind is from our own script, and not from that program. It sets each Hamiltonian into the infinite crystal, solves for the scattered waves at the Fermi level (broadened by 0.06 eV) to all orders, fills them as a current would with one relaxation time for all, and sums their work on the atom and its yielding neighbours. Between images it interpolates the Hamiltonians by a cubic, and takes more points of that wherever the force peaks. PBEsol, RPBE and LAK take the same path, scaled to each one's own volume of the crystal, and start from the same spin state. This is a jump in the bulk, whereas atoms in a thin line mostly move along its boundaries and faces. LAK's energies aren't given.", "our tests": "From cells of 64 sites to ones of 108 or 125, r²SCAN's K changed by 1 to 11% for the own atoms of Al, Cu and Mo, by 9 µΩ·cm (over half of a value near zero) for Rh's, and by 40% for Ni in NiAl. From about 100 sites to twice as many, it changed by 7% for that jump and by 4% for one of Al in CuAl2. Twice as many images changed it by 2% or less for Mn in Cu and Nb in Al3Nb, by 3 and 12 µΩ·cm (17% and nearly all, of values near zero) for Ir in IrAl and Rh in RhSi, and by 6 to 48% for Co in Cu, Rh, Ir, W and Co2Si, whose electronic state seems to switch on the way. A band of 11 images changed it by at most 5% in five crooked jumps, and twice the broadening raised Mo's by 11%. On unrelaxed jumps in PBEsol, a rough second route through the program's own linear response gave the force at the top within about 15% in Cu and Al and 35% in Mo. The single relaxation time is untested, and matters most where electrons and holes nearly cancel.", "lab check": "This method missed its lab check. Against 14 firmly measured effective charges times resistivities, nearly all in noble or simple metals, the main method had the wrong sign in 1 (sodium, whose cold cell distorted), and erred by a factor of 1.7 on average, with a wrong sign counted as tenfold. Against 14 less certain ones it had the wrong sign in 4, and the factor was 3.3. In transition metals its sign was wrong in 3 of 4. Most measurements include the direct force, and laboratories differ severalfold. We found none for Ru, Mo, Rh, Ir, W or a compound.", "host": {"formula": "RhSi", "structure": "MnP type", "space group": "Pnma (62)", "a, b and c in r²SCAN, Å": [5.545, 3.095, 6.372]}, "jump": {"sites": "from the Si site to another", "length, Å": 3.09, "in units of a, b and c": [0.0, -1.0, 0.0], "its path, in r²SCAN": "With its copies this jump leads only along chains. The path bends 0.6 Å off the straight line. It passes through a well 0.2 eV deep, and so is really more than one hop."}, "result": {"about": "K is the current's work over the whole jump, divided by the jump's length, the charge e and the current density. It's negative where the atom is pushed along the electrons' flow, towards the anode, and K over the metal's resistivity is the wind's part of this jump's effective charge Z*. The field's direct force isn't in it. An element's measured Z* combines all the jumps that carry it through the crystal, and a solute's also has the flow of vacancies around it.", "the wind's coefficient K, in µΩ·cm, for a current along the jump": {"r²SCAN": 61, "PBEsol": 63, "RPBE": 93, "LAK": 68}, "K with the Fermi level 0.05 eV lower and higher, in r²SCAN": [102, 59], "direction": "As calculated, with the current along the jump, the wind pushes it against the electrons' flow in each method, and their range is 45% of their mean. K's real sign may be the opposite, since this method often had the wrong sign against the few, uncertain measurements in transition metals. This record's doubts may reach the sign too.", "the size of its mean force at 10 MA/cm², in r²SCAN, eV/µm": 0.061, "the highest energy over the start, with no current, eV": {"r²SCAN": 0.92, "PBEsol": 0.95, "RPBE": 0.85}, "rates": {"about": "The common logarithm of (kT/h) exp(−E/kT), per second, for this jump once the vacancy is there, with the highest energy as E. The prefactor is assumed, so it may be a power of ten or two off. In our tests, larger cells changed such barriers by up to 7%, or by up to about 2.5 powers of ten at 105 °C.", "105 °C": {"r²SCAN": 0.6, "PBEsol": 0.2, "RPBE": 1.6}, "400 °C": {"r²SCAN": 6.3, "PBEsol": 6.0, "RPBE": 6.8}}}, "along the path, in r²SCAN": {"the atom's progress along the jump at each image, Å": [0.1, 0.36, 0.64, 0.93, 1.24, 1.54, 1.85, 2.15, 2.45, 2.72, 2.99], "energy at each image, eV": [0.0, 0.24, 0.68, 0.92, 0.81, 0.7, 0.81, 0.92, 0.68, 0.24, 0.0], "K in each stretch between images, µΩ·cm": [90, 100, 96, 63, -14, -14, 63, 97, 99, 88], "its nearest atoms in r²SCAN, Å": {"at the start": ["1 Rh at 2.40", "2 Rh at 2.42", "1 Rh at 2.44", "1 Rh at 2.46", "1 Rh at 2.57", "1 Si at 2.61", "1 Si at 2.68"], "at the top": ["1 Rh at 2.28", "1 Rh at 2.34", "1 Rh at 2.35", "1 Si at 2.36", "1 Rh at 2.38"]}, "the whole defect's resistivity, µΩ·cm per at.%": {"by our script, with Ziman's formula, along the jump": {"at the start": 58.5, "at the middle image": 38.9}, "at the start, as a mean over directions": {"by that formula": 290.0, "by the program's own solver, in r²SCAN": 277.0}}}, "doubts": ["Some of these results are doubtful; see the notes after them."], "series": ["The electrons' wind on the host atoms in conductors for wiring"], "structures, in r²SCAN": {"crystal": {"primitive vectors, Å": [[0.0, -3.0947, 0.0], [-5.545, 0.0, 0.0], [0.0, 0.0, -6.3721]], "atoms, Å": ["Si -1.7534 -2.3211 -0.3642", "Si -3.7915 -0.7737 -6.008", "Si -4.5259 -2.3211 -2.8219", "Si -1.0191 -0.7737 -3.5502", "Rh -2.7604 -2.3211 -4.4763", "Rh -2.7846 -0.7737 -1.8959", "Rh -5.5329 -2.3211 -5.0819", "Rh -0.0121 -0.7737 -1.2902"], "supercell, in primitive vectors": [[0, 0, -2], [0, -2, -1], [-4, 0, -1]]}, "the jump's two sites, Å": [[-1.7534, -2.3211, -0.3642], [-1.7534, -5.4158, -0.3642]], "the atom and its nearest at the start, from its first site": ["Si -0.012 -0.103 -0.004", "Rh -1.082 -1.583 -1.561", "Rh 1.737 -1.462 -0.972", "Rh 1.764 -0.044 1.642", "Rh -1.031 1.517 -1.522", "Rh -1.004 -0.089 2.249", "Rh 1.736 1.54 -0.929", "Si -2.004 -1.652 0.676", "Si -2.026 1.505 0.737", "Si -0.004 3.072 -0.001", "Si 0.722 -1.577 -3.174", "Si 0.717 -1.577 3.192", "Si 0.73 1.518 3.173", "Si 0.732 1.547 -3.185", "Si -2.751 -0.032 -2.445", "Si 2.786 -0.002 -2.463", "Si 3.482 -1.564 0.707", "Rh 1.784 -3.099 1.696", "Rh -1.046 -3.098 2.326", "Si 3.503 1.531 0.731", "Rh 1.763 3.079 1.655"], "the atom and its nearest at the top, from its first site": ["Si 0.075 -0.962 0.416", "Rh 1.775 -1.531 -1", "Rh 1.793 -0.012 1.687", "Rh -1.073 -1.563 -1.545", "Si -2.174 -1.613 0.717", "Rh -1.016 -0.03 2.318", "Rh 1.76 -2.978 1.668", "Si 0.722 -1.547 3.247", "Rh -1.049 -3.034 2.295", "Si -2.003 1.475 0.695", "Rh 1.747 1.593 -0.957", "Rh -1.075 1.507 -1.558", "Si 3.53 -1.546 0.702", "Si 0.73 -1.564 -3.179", "Si 0.734 1.534 3.199", "Si -0.005 3.004 -0.01", "Si 2.775 0.021 -2.454", "Si -2.747 -0.019 -2.447", "Si -2.002 -4.545 0.674", "Rh -3.788 -0.005 1.651", "Rh -3.851 -1.555 -0.943"]}, "notes_on_the_results": {"doubts": ["This crystal has few carriers, and our tests were in good metals, so K may be far off."]}, "run_times": ["r²SCAN relaxation of the perfect crystal (8 atoms): 25 s on 8 vCPUs (AMD EPYC).", "r²SCAN relaxations and nudged elastic band in the DFT code (127 atoms): 5,738 s on 16 vCPUs (AMD EPYC).", "r²SCAN single points along a jump, with their models in local orbitals, in the DFT code (127 atoms): 6,593 s on 32 vCPUs (Intel Xeon).", "PBEsol stresses of the perfect crystal, for its volume, in the DFT code (8 atoms): 35 s on 8 vCPUs (AMD EPYC).", "PBEsol single points along a jump, with their models in local orbitals, in the DFT code (127 atoms): 6,768 s on 32 vCPUs (Intel Xeon).", "RPBE stresses of the perfect crystal, for its volume, in the DFT code (8 atoms): 33 s on 8 vCPUs (AMD EPYC).", "RPBE single points along a jump, with their models in local orbitals, in the DFT code (127 atoms): 4,160 s on 32 vCPUs (Intel Xeon).", "LAK stresses of the perfect crystal, for its volume, in the DFT code (8 atoms): 53 s on 8 vCPUs (AMD EPYC).", "LAK single points along a jump, with their models in local orbitals, in the DFT code (127 atoms): 2,670 s on 32 vCPUs (Intel Xeon).", "r²SCAN residual resistivity in the DFT code (127 atoms): 762 s on 16 vCPUs (Intel Xeon)."]}